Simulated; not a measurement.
{"material": "amorphous SiO₂/largely crystalline HfO₂ with an oxide layer of 75% Po and 25% Lu", "family": "dipole layers between amorphous silica and largely crystalline hafnia", "design": {"dopant": "Lu", "codopant": "Po", "share": 75}, "added_cations_1e14_per_cm2": {"Lu": 1.81, "Po": 5.44}, "method": "Learned potentials made this structure. NEP89 quenched the two films, and PET-MAD relaxed them, and then, with every mass set to 25 u, melted the middle of the stack at 5000 K, held it at 3200 K for 4.5 ps, cooled it to 1400 K in 9 ps and then to 100 K, and relaxed it. r²SCAN at 500 eV (PAW, Γ point, dipole correction) then relaxed it for up to 12 steps, towards 0.12 eV/Å. Atoms tagged 0 stayed where the potentials put them, and those tagged 2 moved as one body. The undoped stacks' and crystalline oxides' values were calculated beforehand in the DFT code, with the same PAW files. A threshold shift is the vacuum step of a blank, which is the same stack with a layer of HfO₂, less this stack's.", "check_against_measurements": "This method missed its check: for six elements, differences between mean shifts were 0.32 V off, where 0.25 was allowed and predicting no change gives 0.44. That supports a large change's direction, and not its size. The other quantities are unchecked. No measured shift was compared for Lu. No measured shift was compared for Po.", "limits": "There is no silicon channel, gate metal or fixed charge, and the layer was put at the interface by hand. The potentials have no explicit long-range electrostatics. PET-MAD's energies favour large dipoles more than r²SCAN's do, so it probably exaggerates differences between layers. The slab's free faces can set its gap. The melt's height is fixed by an assumed volume for each oxide, which the added thickness mostly repeats.", "note": "This is one small glass. Its step scatters from glass to glass by 0.6 to 1.2 V, depending on the layer, so only the mean of many is a prediction. A state's shares are as the DFT code divides it among the atoms, and another division would give other shares.", "zero_of_the_shifts": "The blank only adds HfO₂ to HfO₂, which should shift nothing, yet its vacuum step lies 0.26 ± 0.05 V from that of the stack with no layer, for an unknown cause. So the zero of these shifts is unsure by about that much, and those from the blank were mostly more negative than the measured ones.", "threshold_shift_of_all_cells_V": {"mean": -0.796, "standard_error": 0.071, "cells": 125, "mean_from_the_stack_with_no_layer": -0.527}, "r2SCAN": {"vacuum_step_hafnia_less_silica_eV": -0.368, "slab_gap_eV": 2.347, "highest_filled_state_shares": {"Si": 0.0, "O": 0.95, "Hf": 0.05, "Po": 0.0, "Lu": 0.0}, "lowest_empty_state_shares": {"Si": 0.02, "O": 0.48, "Hf": 0.02, "Po": 0.48, "Lu": 0.0}, "threshold_shift_V": -1.036, "largest_force_left_eV_per_angstrom": 0.077, "dopants": {"Lu": {"effective_coordination_number": 5.85, "oxygen_bond_angstrom": 2.221, "share_of_its_oxygens_on_Si": 0.08, "share_of_its_oxygens_on_Hf": 0.92}, "Po": {"effective_coordination_number": 3.76, "oxygen_bond_angstrom": 2.074, "share_of_its_oxygens_on_Si": 0.43, "share_of_its_oxygens_on_Hf": 0.52}}, "Si_O_Si_bridges": 39, "oxygens_on_one_Si": 18, "O_O_bonds": 0}, "structure_from_the_learned_potentials": {"cell_angstrom": [10.5, 10.5, 29.0], "elements": "Si O Si O O Si Si O Si O O O O Si O Si O O O O Si O Si O O Si Si Si O O O O Si O O Si O O O Si O O O Si O Si O O O O O O O Si Si O O O O O O O Si Si Si O Si O O Si O O O Hf O O O Hf Hf O Hf O O O O O O O O O O Hf O O O Hf O O O Hf O O O O O Hf O O O Hf O Hf O Hf Hf O Hf O O O O O Hf Hf O Hf Hf O O O Hf O Hf Hf O O Hf O O O Hf O Hf Hf O O Po Po O O Po Po O O Lu O O Po O Po O O Lu O O O O", "tags": "00001100011011111111101000011110101011010100110101001100111000000000110012211121221212212221111111212211222122122122121112221111221221122122211111111111111111111111111", "positions_angstrom": [[4.75, 7.036, 8.471], [2.42, 5.132, 5.725], [0.911, 1.338, 5.99], [9.968, 1.146, 5.221], [7.234, 6.049, 12.909], [7.429, 5.74, 9.206], [4.015, 5.354, 6.102], [6.361, 6.863, 8.681], [9.177, 10.267, 5.654], [10.11, 8.306, 9.347], [4.876, 5.963, 11.7], [8.077, 5.046, 7.823], [1.108, 2.91, 12.084], [4.326, 0.572, 11.076], [6.782, 4.793, 10.407], [1.79, 10.118, 14.448], [5.778, 3.876, 12.886], [3.407, 9.828, 14.391], [4.663, 0.815, 9.495], [2.058, 8.736, 9.429], [1.584, 4.699, 9.246], [4.184, 5.686, 7.711], [3.071, 8.31, 10.586], [8.884, 2.545, 7.935], [4.571, 6.675, 5.314], [6.017, 2.934, 6.077], [1.333, 4.062, 6.318], [6.281, 5.154, 11.958], [7.649, 4.943, 15.687], [9.919, 7.948, 11.915], [3.664, 9.596, 11.319], [9.097, 10.41, 7.294], [10.333, 3.7, 11.515], [2.568, 8.235, 5.334], [3.291, 1.657, 11.649], [8.727, 3.839, 6.962], [1.401, 0.5, 13.135], [7.164, 1.269, 9.446], [7.56, 3.459, 5.873], [9.063, 7.996, 10.507], [10.188, 4.301, 6.325], [5.137, 5.865, 14.909], [1.618, 2.688, 5.484], [0.97, 7.788, 8.686], [1.32, 6.244, 8.851], [2.129, 1.916, 12.772], [4.386, 8.223, 7.41], [0.916, 8.776, 14.604], [6.209, 0.022, 7.329], [9.822, 0.798, 9.755], [0.701, 8.116, 7.152], [10.209, 9.089, 5.133], [0.258, 4.145, 10.001], [3.303, 5.635, 11.648], [6.171, 10.5, 5.699], [0.667, 1.459, 7.589], [8.516, 6.544, 10.086], [3.683, 6.153, 18.804], [4.217, 7.468, 9.876], [5.818, 1.536, 5.238], [7.659, 10.104, 5.124], [1.819, 3.884, 7.84], [4.148, 8.184, 5.788], [5.887, 1.155, 8.439], [1.2, 8.951, 5.847], [4.926, 4.071, 5.685], [9.696, 1.158, 8.18], [5.078, 9.391, 5.198], [7.986, 9.175, 10.685], [4.574, 10.182, 18.534], [1.77, 10.483, 5.859], [5.759, 2.565, 7.648], [6.547, 7.411, 20.228], [4.267, 2.374, 23.452], [0.266, 9.377, 21.864], [7.764, 7.889, 16.483], [5.115, 2.186, 15.063], [7.724, 7.601, 18.603], [6.933, 7.623, 22.349], [9.454, 0.081, 15.977], [4.269, 5.872, 23.451], [3.124, 0.624, 23.874], [7.22, 0.984, 20.041], [5.566, 7.622, 23.822], [8.829, 9.42, 18.559], [0.269, 5.876, 21.864], [5.517, 9.376, 21.865], [9.655, 1.523, 18.384], [0.314, 4.123, 23.818], [8.043, 2.373, 22.06], [8.045, 5.874, 22.059], [10.39, 1.691, 16.446], [9.321, 7.569, 20.093], [3.228, 7.574, 16.306], [4.226, 3.854, 19.469], [5.413, 5.748, 19.762], [4.198, 0.469, 17.129], [1.55, 4.11, 20.1], [8.373, 4.124, 23.872], [2.692, 4.384, 18.297], [5.514, 2.375, 21.865], [3.125, 7.624, 23.873], [9.075, 6.152, 18.117], [1.618, 0.645, 15.741], [0.264, 2.372, 21.861], [9.518, 2.372, 23.448], [3.122, 4.124, 23.876], [3.53, 3.852, 16.417], [5.564, 4.123, 23.821], [9.521, 9.373, 23.452], [10.451, 2.886, 14.761], [9.518, 5.872, 23.449], [0.317, 0.625, 23.821], [7.191, 6.714, 14.893], [1.682, 4.124, 22.348], [2.795, 9.375, 22.062], [0.379, 2.43, 19.697], [5.517, 5.873, 21.864], [4.417, 0.84, 19.634], [9.533, 3.994, 19.483], [1.032, 0.548, 20.183], [8.375, 0.626, 23.876], [4.269, 9.374, 23.45], [6.932, 0.624, 22.35], [8.562, 2.71, 16.387], [0.068, 9.192, 19.741], [10.414, 5.855, 19.634], [2.801, 4.767, 10.359], [2.792, 2.375, 22.063], [2.796, 5.873, 22.062], [5.58, 2.418, 19.794], [5.565, 0.625, 23.823], [1.681, 0.623, 22.347], [2.443, 7.627, 18.155], [7.695, 1.294, 13.895], [8.044, 9.374, 22.068], [1.683, 7.624, 22.347], [1.608, 2.538, 17.745], [8.374, 7.621, 23.875], [0.316, 7.625, 23.82], [6.931, 4.124, 22.347], [6.719, 4.196, 20.231], [3.231, 1.854, 16.184], [4.369, 4.076, 14.324], [6.476, 5.934, 18.113], [1.26, 5.809, 18.042], [8.251, 0.783, 11.068], [5.901, 0.471, 14.158], [0.762, 8.754, 17.85], [2.517, 7.144, 11.634], [3.94, 7.65, 14.459], [0.28, 6.778, 13.273], [6.475, 2.57, 18.034], [10.035, 4.992, 12.494], [7.884, 4.289, 17.919], [2.985, 4.997, 13.105], [8.989, 2.825, 11.619], [7.609, 0.617, 18.058], [3.593, 8.994, 18.885], [8.48, 3.357, 14.436], [1.407, 7.617, 20.123], [2.835, 2.492, 14.129], [9.799, 8.599, 16.255], [5.683, 0.628, 12.027], [9.285, 7.077, 14.583], [6.096, 9.568, 18.329], [5.826, 8.366, 14.525]]}, "structure_after_r2SCAN": {"cell_angstrom": [10.5, 10.5, 29.0], "elements": "Si O Si O O Si Si O Si O O O O Si O Si O O O O Si O Si O O Si Si Si O O O O Si O O Si O O O Si O O O Si O Si O O O O O O O Si Si O O O O O O O Si Si Si O Si O O Si O O O Hf O O O Hf Hf O Hf O O O O O O O O O O Hf O O O Hf O O O Hf O O O O O Hf O O O Hf O Hf O Hf Hf O Hf O O O O O Hf Hf O Hf Hf O O O Hf O Hf Hf O O Hf O O O Hf O Hf Hf O O Po Po O O Po Po O O Lu O O Po O Po O O Lu O O O O", "tags": "00001100011011111111101000011110101011010100110101001100111000000000110012211121221212212221111111212211222122122122121112221111221221122122211111111111111111111111111", "positions_angstrom": [[4.75, 7.036, 8.471], [2.42, 5.132, 5.725], [0.911, 1.338, 5.99], [9.968, 1.146, 5.221], [7.201, 5.868, 12.788], [7.403, 5.707, 9.18], [4.015, 5.354, 6.102], [6.361, 6.863, 8.681], [9.177, 10.267, 5.654], [10.112, 8.269, 9.368], [4.82, 5.853, 11.653], [8.077, 5.046, 7.823], [1.019, 2.748, 11.888], [4.296, 0.503, 10.996], [6.712, 4.713, 10.3], [1.76, 9.877, 14.159], [5.704, 3.694, 12.715], [3.366, 9.594, 14.07], [4.638, 0.752, 9.426], [2.069, 8.725, 9.402], [1.523, 4.682, 9.221], [4.184, 5.686, 7.711], [3.052, 8.254, 10.563], [8.884, 2.545, 7.935], [4.571, 6.675, 5.314], [6.017, 2.934, 6.077], [1.333, 4.062, 6.318], [6.216, 5.0, 11.857], [7.58, 4.636, 15.482], [9.838, 7.848, 11.912], [3.655, 9.531, 11.281], [9.097, 10.41, 7.294], [10.241, 3.582, 11.388], [2.568, 8.235, 5.334], [3.246, 1.588, 11.523], [8.727, 3.839, 6.962], [1.332, 0.308, 12.884], [7.127, 1.284, 9.473], [7.56, 3.459, 5.873], [9.027, 7.921, 10.485], [10.188, 4.301, 6.325], [5.087, 5.643, 14.74], [1.618, 2.688, 5.484], [0.97, 7.788, 8.686], [1.307, 6.238, 8.85], [2.029, 1.76, 12.6], [4.386, 8.223, 7.41], [0.881, 8.538, 14.319], [6.209, 0.022, 7.329], [9.807, 0.745, 9.734], [0.701, 8.116, 7.152], [10.209, 9.089, 5.133], [0.17, 4.116, 9.905], [3.245, 5.549, 11.599], [6.171, 10.5, 5.699], [0.667, 1.459, 7.589], [8.511, 6.46, 10.068], [3.71, 5.824, 18.479], [4.213, 7.422, 9.88], [5.818, 1.536, 5.238], [7.659, 10.104, 5.124], [1.819, 3.884, 7.84], [4.148, 8.184, 5.788], [5.887, 1.155, 8.439], [1.2, 8.951, 5.847], [4.926, 4.071, 5.685], [9.696, 1.158, 8.18], [5.078, 9.391, 5.198], [7.937, 9.087, 10.622], [4.54, 9.864, 18.098], [1.77, 10.483, 5.859], [5.759, 2.565, 7.648], [6.548, 7.049, 19.93], [4.287, 1.967, 23.144], [0.287, 8.971, 21.556], [7.753, 7.637, 16.297], [5.037, 1.941, 14.816], [7.769, 7.217, 18.363], [6.953, 7.217, 22.041], [9.39, -0.184, 15.664], [4.29, 5.466, 23.143], [3.144, 0.218, 23.566], [7.144, 0.594, 19.775], [5.586, 7.216, 23.513], [8.837, 9.071, 18.302], [0.289, 5.469, 21.555], [5.538, 8.97, 21.557], [9.676, 1.166, 18.101], [0.334, 3.717, 23.51], [8.063, 1.967, 21.752], [8.066, 5.468, 21.75], [10.345, 1.398, 16.176], [9.344, 7.178, 19.821], [3.099, 7.307, 15.993], [4.229, 3.54, 19.241], [5.421, 5.392, 19.468], [4.213, 0.048, 16.621], [1.57, 3.723, 19.805], [8.394, 3.717, 23.563], [2.712, 4.07, 18.057], [5.535, 1.968, 21.557], [3.145, 7.218, 23.565], [9.085, 5.748, 17.846], [1.57, 0.352, 15.475], [0.284, 1.966, 21.553], [9.539, 1.966, 23.14], [3.143, 3.718, 23.568], [3.556, 3.581, 16.193], [5.585, 3.716, 23.513], [9.542, 8.966, 23.144], [10.386, 2.64, 14.526], [9.538, 5.466, 23.14], [0.337, 0.218, 23.512], [7.134, 6.44, 14.785], [1.702, 3.718, 22.04], [2.815, 8.968, 21.753], [0.407, 2.042, 19.421], [5.538, 5.467, 21.556], [4.289, 0.599, 19.102], [9.559, 3.599, 19.219], [1.046, 0.152, 19.864], [8.396, 0.219, 23.568], [4.289, 8.968, 23.142], [6.952, 0.217, 22.042], [8.524, 2.412, 16.171], [0.068, 8.823, 19.47], [10.427, 5.463, 19.362], [2.732, 4.692, 10.326], [2.812, 1.968, 21.755], [2.816, 5.466, 21.753], [5.543, 2.057, 19.5], [5.585, 0.219, 23.515], [1.702, 0.217, 22.038], [2.426, 7.283, 17.891], [7.613, 1.088, 13.739], [8.064, 8.968, 21.759], [1.704, 7.217, 22.039], [1.649, 2.187, 17.435], [8.395, 7.215, 23.567], [0.336, 7.219, 23.511], [6.951, 3.717, 22.039], [6.745, 3.815, 19.878], [3.152, 1.564, 15.981], [4.299, 3.861, 14.194], [6.476, 5.596, 17.815], [1.264, 5.448, 17.763], [8.226, 0.679, 11.012], [5.835, 0.247, 14.03], [0.765, 8.426, 17.569], [2.477, 7.072, 11.578], [3.957, 7.432, 14.238], [0.224, 6.592, 13.16], [6.429, 2.157, 17.724], [9.962, 4.832, 12.396], [7.858, 3.91, 17.731], [2.902, 4.903, 13.043], [8.893, 2.716, 11.487], [7.598, 0.263, 17.812], [3.584, 8.679, 18.526], [8.423, 3.105, 14.249], [1.422, 7.238, 19.816], [2.72, 2.306, 13.976], [9.78, 8.356, 16.043], [5.639, 0.529, 11.948], [9.275, 6.775, 14.482], [6.066, 9.278, 17.97], [5.82, 8.155, 14.421]]}, "run_times": ["melt and quench of 2 cells with the learned potential PET-MAD, 64 runs (167 atoms): 2,198 to 5,566 s each on 4 vCPUs (AMD EPYC, Intel Xeon).", "r²SCAN relaxation, 126 runs (167 atoms): 464 to 2,508 s each on 16 vCPUs (AMD EPYC, Intel Xeon).", "HSE06 single point, 4 runs (167 atoms): 649 to 1,400 s each on 16 vCPUs (AMD EPYC, Intel Xeon)."]}